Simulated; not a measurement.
{"material": "ScNi₂Ga on Ge(111)", "family": "metallic compounds on silicon and germanium", "design": {"semiconductor": "Ge", "face": "(111)", "contact": "ScNi2Ga"}, "name": "ScNi₂Ga on Ge(111)", "semiconductor": "Ge", "semiconductor_face": "(111)", "contact": "ScNi2Ga", "contact_structure": "relaxed from COD 1523490", "contact_space_group": "Fm-3m", "spin": "none, so any magnetic order is left out", "terminating_element": null, "segregated_element": null, "method": "Periodic cells of alternating semiconductor and contact, each with two interfaces and its own orientation of the contact, which takes the strain. The learned potential PET-MAD chose each cell's endings and arrangement. Our DFT code then relaxed all but the semiconductor's middle in r²SCAN (PAW, 480 eV). A barrier joins r²SCAN's Fermi level to the bulk's HSE06 band edges through the electrostatic potential in that middle, with spin–orbit coupling in the valence edge. It and the interface energy are means of the cell's two interfaces. The interface energy is against the bulk semiconductor and the strained contact, whose strain energy is the learned potential's, at the chemical potentials given, which are in the middle of any range that is left free, and against the pure element for any added atoms. That with no reservoir has each cell at the potentials that favour it least, of those that the two crystals allow. A relaxation has settled once its forces are under 0.12 eV/Å and the next step promises under 0.03 eV, or once they are under 0.35 eV/Å and two steps have gained under 0.03 eV.", "check_against_measurements": {"summary": "This method failed its comparison with measurements on such contacts. Against published barriers of 12 compound contacts on Si and Ge, half of them sputtered nitrides and most with one reading, it was 0.30 eV off (root mean square). The difference between two contacts was 0.36 eV off, which is worse than the 0.26 eV of predicting none, and had the right sign in only 7 of 18 pairs that differ by 0.2 eV or more. Three of the nitrides, including the worst miss, had an amorphous layer at the interface, which the calculation lacks, but it fails without them too. SiGe and interface energies are unchecked. So these values are this method's, and aren't known to be a real contact's.", "properties": {}}, "known_limit": "In the comparison with measurements, six of the seven contacts on Ge whose electron barriers were calculated under 0.35 eV measure 0.49 to 0.60 eV. So a low calculated electron barrier on Ge, or a high one for holes, is probably not a real contact's.", "notes": ["every interface is clean and at 0 K; the search lets the outer 3 to 4 Å of each crystal mix, which for a reactive metal can take up most or all of the contact, as that may be only 11 Å thick", "the search is short and can miss the lowest arrangement, and the barriers have no image lowering or band bending", "the k-mesh is shifted to leave out the zone's centre, so states at a band's very edge aren't sampled; a negative barrier means that the Fermi level lies in the band, and its size is rough", "VASP supplied the band edges' small steps from the k-mesh to the true extrema, and the spin–orbit shift"], "caution": "Some of these results are doubtful; see the notes after them.", "electron_barrier_eV": 0.37, "hole_barrier_eV": 0.28, "hse06_band_gap_eV": 0.65, "interface_energy_J_per_m2": -0.77, "interface_energy_with_no_reservoir_J_per_m2": 0.33, "values_are": "means over the cells", "cells_without_a_result": 0, "barrier_standard_error_eV": 0.25, "barrier_standard_error_is": "from these cells' scatter", "chemical_potentials_against_the_elements_eV": {"Ge": 0.0, "Sc": -0.76, "Ni": -0.38, "Ga": -0.76}, "cells": [{"contact_face": "(111)", "contact_strains_percent": [-5.2, -5.2], "area_angstrom2": 41.8, "formula": "Ga9Ge48Ni24Sc14", "electron_barrier_eV": 0.12, "hole_barrier_eV": 0.53, "interface_energy_J_per_m2": -0.77, "k_mesh": [4, 4, 1], "largest_force_eV_per_angstrom": 0.103, "relaxation_settled": true, "thickest_mixed_layer_angstrom": 3.0, "contact_atoms": 47, "contact_atoms_over_3.6_angstrom_from_the_semiconductors": 27, "structure_from_the_learned_potential": {"lattice_angstrom": [[0.0, 6.951, 0.0], [-6.02, -3.476, 0.0], [-0.022, 0.003, 40.523]], "species": ["Ga", "Ga", "Ga", "Ni", "Ni", "Ni", "Sc", "Sc", "Sc", "Ge", "Ge", "Ge", "Ni", "Ni", "Ni", "Ge", "Ge", "Ge", "Sc", "Ge", "Ge", "Ge", "Ge", "Ge", "Ge", "Ge", "Ge", "Ge", "Ge", "Ge", "Ge", "Ge", "Ge", "Ge", "Ge", "Ge", "Ge", "Ge", "Ge", "Ge", "Ge", "Ge", "Ge", "Ge", "Ge", "Ge", "Ge", "Ge", "Ge", "Ge", "Ge", "Ge", "Ge", "Ge", "Ge", "Sc", "Ge", "Ge", "Ge", "Ni", "Ni", "Ni", "Ge", "Ge", "Ge", "Sc", "Sc", "Sc", "Ni", "Ni", "Ni", "Ga", "Ga", "Ga", "Ni", "Ni", "Ni", "Sc", "Sc", "Sc", "Ni", "Ni", "Ni", "Ga", "Ga", "Ga", "Ni", "Ni", "Ni", "Sc", "Sc", "Sc", "Ni", "Ni", "Ni"], "cartesian_positions_angstrom": [[-6.01, 1.151, -16.534], [-1.992, 1.143, -16.533], [-3.994, 4.626, -16.533], [-6.006, -1.168, -15.757], [-3.999, 2.307, -15.758], [-1.993, 5.783, -15.742], [-5.976, 3.484, -14.535], [-1.991, 3.438, -14.536], [-4.027, 0.007, -14.536], [-1.994, 5.786, -13.182], [-4.0, 2.308, -13.052], [-6.008, -1.168, -13.051], [-1.997, 1.086, -12.225], [-0.046, 4.659, -12.225], [-3.946, 4.658, -12.227], [-1.995, 3.292, -11.346], [-5.854, 3.554, -11.344], [-4.156, 0.079, -11.346], [-1.998, 5.788, -10.26], [-4.058, 0.028, -8.699], [-1.998, 3.411, -8.695], [-5.958, 3.505, -8.694], [-0.021, 4.648, -7.803], [-3.974, 4.651, -7.802], [-2.001, 1.12, -7.802], [-2.007, 1.158, -5.325], [-4.013, -2.317, -5.325], [0.0, 4.634, -5.325], [0.0, 2.317, -4.506], [-2.007, 5.793, -4.506], [-4.013, 2.317, -4.506], [0.0, 2.317, -2.048], [-2.007, -1.158, -2.048], [-4.013, 2.317, -2.048], [-4.013, 0.0, -1.229], [0.0, 6.951, -1.229], [-2.007, 3.476, -1.229], [-4.013, 0.0, 1.229], [0.0, 0.0, 1.229], [-2.007, 3.476, 1.229], [-2.007, 1.158, 2.048], [-4.013, 4.634, 2.048], [0.0, 4.634, 2.048], [-2.007, 1.158, 4.506], [-4.013, -2.317, 4.506], [0.0, 4.634, 4.506], [0.0, 2.317, 5.325], [-2.007, 5.793, 5.325], [-4.013, 2.317, 5.325], [-4.02, 2.356, 7.802], [-5.994, -1.176, 7.803], [-2.043, -1.173, 7.802], [-1.96, 3.448, 8.693], [-4.02, 0.064, 8.692], [-0.06, -0.03, 8.694], [-4.023, -2.313, 10.255], [-0.164, 6.866, 11.34], [-4.021, 0.18, 11.34], [-1.864, 3.387, 11.342], [-5.975, -1.192, 12.222], [-2.074, 5.761, 12.222], [-4.025, 2.383, 12.223], [-2.019, 1.158, 13.051], [-6.032, 1.157, 13.047], [-4.025, -2.318, 13.176], [-0.035, 6.935, 14.529], [-4.025, 0.028, 14.53], [-1.99, 3.461, 14.53], [-4.023, 4.63, 15.741], [-6.03, 1.155, 15.752], [-2.016, 1.155, 15.751], [-6.026, -1.166, 16.534], [-2.021, 5.785, 16.532], [-4.023, 2.316, 16.533], [-2.017, 3.47, 17.132], [-4.024, -0.005, 17.131], [-6.031, 3.47, 17.13], [-4.021, 4.63, 18.368], [-6.028, 1.155, 18.37], [-2.014, 1.154, 18.369], [-6.028, -1.163, 19.545], [-2.014, 5.788, 19.547], [-4.021, 2.312, 19.545], [-2.015, 3.47, 20.261], [-4.021, -0.006, 20.261], [-6.028, 3.47, 20.262], [-4.022, 4.629, 20.974], [-6.028, 1.153, 20.976], [-2.015, 1.154, 20.976], [-6.026, -1.163, 22.152], [-2.014, 5.788, 22.154], [-4.02, 2.313, 22.152], [-2.013, 3.469, 23.386], [-4.02, -0.006, 23.387], [-6.027, 3.47, 23.386]]}, "structure_relaxed_in_r2scan": {"lattice_angstrom": [[0.0, 6.951, 0.0], [-6.02, -3.476, 0.0], [-0.034, 0.015, 40.655]], "species": ["Ga", "Ga", "Ga", "Ni", "Ni", "Ni", "Sc", "Sc", "Sc", "Ge", "Ge", "Ge", "Ni", "Ni", "Ni", "Ge", "Ge", "Ge", "Sc", "Ge", "Ge", "Ge", "Ge", "Ge", "Ge", "Ge", "Ge", "Ge", "Ge", "Ge", "Ge", "Ge", "Ge", "Ge", "Ge", "Ge", "Ge", "Ge", "Ge", "Ge", "Ge", "Ge", "Ge", "Ge", "Ge", "Ge", "Ge", "Ge", "Ge", "Ge", "Ge", "Ge", "Ge", "Ge", "Ge", "Sc", "Ge", "Ge", "Ge", "Ni", "Ni", "Ni", "Ge", "Ge", "Ge", "Sc", "Sc", "Sc", "Ni", "Ni", "Ni", "Ga", "Ga", "Ga", "Ni", "Ni", "Ni", "Sc", "Sc", "Sc", "Ni", "Ni", "Ni", "Ga", "Ga", "Ga", "Ni", "Ni", "Ni", "Sc", "Sc", "Sc", "Ni", "Ni", "Ni"], "cartesian_positions_angstrom": [[-6.021, 1.157, -16.544], [-2.002, 1.15, -16.546], [-4.005, 4.631, -16.543], [-6.013, -1.165, -15.792], [-4.006, 2.312, -15.792], [-2.003, 5.789, -15.766], [-5.99, 3.483, -14.481], [-1.998, 3.441, -14.482], [-4.04, 0.013, -14.478], [-2.007, 5.79, -13.174], [-4.008, 2.316, -13.034], [-6.017, -1.166, -13.032], [-2.002, 1.066, -12.171], [-0.069, 4.672, -12.169], [-3.933, 4.672, -12.17], [-1.996, 3.291, -11.317], [-5.856, 3.554, -11.317], [-4.143, 0.072, -11.322], [-1.979, 5.776, -10.173], [-4.078, 0.036, -8.688], [-2.012, 3.397, -8.676], [-5.956, 3.517, -8.676], [-0.033, 4.651, -7.793], [-3.972, 4.653, -7.791], [-2.003, 1.111, -7.792], [-2.007, 1.158, -5.325], [-4.013, -2.317, -5.325], [0.0, 4.634, -5.325], [0.0, 2.317, -4.506], [-2.007, 5.793, -4.506], [-4.013, 2.317, -4.506], [0.0, 2.317, -2.048], [-2.007, -1.158, -2.048], [-4.013, 2.317, -2.048], [-4.013, 0.0, -1.229], [0.0, 6.951, -1.229], [-2.007, 3.476, -1.229], [-4.013, 0.0, 1.229], [0.0, 0.0, 1.229], [-2.007, 3.476, 1.229], [-2.007, 1.158, 2.048], [-4.013, 4.634, 2.048], [0.0, 4.634, 2.048], [-2.007, 1.158, 4.506], [-4.013, -2.317, 4.506], [0.0, 4.634, 4.506], [0.0, 2.317, 5.325], [-2.007, 5.793, 5.325], [-4.013, 2.317, 5.325], [-4.015, 2.361, 7.786], [-5.983, -1.181, 7.788], [-2.046, -1.182, 7.786], [-1.938, 3.434, 8.678], [-4.006, 0.076, 8.667], [-0.064, -0.047, 8.666], [-4.036, -2.308, 10.154], [-0.159, 6.864, 11.297], [-4.019, 0.176, 11.298], [-1.873, 3.394, 11.303], [-5.946, -1.205, 12.147], [-2.082, 5.745, 12.147], [-4.013, 2.4, 12.148], [-2.006, 1.149, 13.011], [-6.017, 1.155, 13.008], [-4.006, -2.325, 13.146], [-0.021, 6.931, 14.448], [-4.015, 0.021, 14.449], [-1.974, 3.451, 14.445], [-4.009, 4.625, 15.726], [-6.019, 1.152, 15.747], [-2.006, 1.151, 15.745], [-6.01, -1.171, 16.504], [-2.006, 5.782, 16.502], [-4.008, 2.311, 16.505], [-2.0, 3.465, 17.004], [-4.01, -0.008, 17.008], [-6.016, 3.466, 17.006], [-4.012, 4.627, 18.356], [-6.023, 1.154, 18.358], [-2.008, 1.151, 18.358], [-6.027, -1.161, 19.641], [-2.013, 5.79, 19.651], [-4.02, 2.313, 19.643], [-2.017, 3.474, 20.297], [-4.025, -0.0, 20.294], [-6.03, 3.475, 20.296], [-4.028, 4.635, 20.939], [-6.034, 1.159, 20.948], [-2.021, 1.16, 20.946], [-6.039, -1.154, 22.24], [-2.031, 5.799, 22.244], [-4.034, 2.323, 22.24], [-2.035, 3.485, 23.604], [-4.045, 0.011, 23.609], [-6.048, 3.486, 23.606]]}}, {"contact_face": "(111)", "contact_strains_percent": [-5.2, -5.2], "area_angstrom2": 41.8, "formula": "Ga9Ge44Ni22Sc14", "electron_barrier_eV": 0.62, "hole_barrier_eV": 0.04, "interface_energy_J_per_m2": -0.76, "depth_of_the_deepest_atom_whose_bonding_differs_from_the_bulks_angstrom": 4.1, "k_mesh": [4, 4, 1], "largest_force_eV_per_angstrom": 0.113, "relaxation_settled": true, "thickest_mixed_layer_angstrom": 2.1, "contact_atoms": 45, "contact_atoms_over_3.6_angstrom_from_the_semiconductors": 28, "structure_from_the_learned_potential": {"lattice_angstrom": [[0.0, 6.951, 0.0], [-6.02, -3.476, 0.0], [-0.014, 0.057, 37.999]], "species": ["Ga", "Ga", "Ga", "Ni", "Ni", "Ni", "Sc", "Sc", "Sc", "Ge", "Ge", "Ni", "Ge", "Ni", "Ni", "Sc", "Sc", "Ge", "Ge", "Ge", "Ge", "Ge", "Ge", "Ge", "Ge", "Ge", "Ge", "Ge", "Ge", "Ge", "Ge", "Ge", "Ge", "Ge", "Ge", "Ge", "Ge", "Ge", "Ge", "Ge", "Ge", "Ge", "Ge", "Ge", "Ge", "Ge", "Ge", "Ge", "Ge", "Ge", "Ge", "Ge", "Ge", "Ge", "Ge", "Ge", "Ge", "Ge", "Ni", "Sc", "Sc", "Sc", "Ni", "Ni", "Ni", "Ga", "Ga", "Ga", "Ni", "Ni", "Ni", "Sc", "Sc", "Sc", "Ni", "Ni", "Ni", "Ga", "Ga", "Ga", "Ni", "Ni", "Ni", "Sc", "Sc", "Sc", "Ni", "Ni", "Ni"], "cartesian_positions_angstrom": [[-3.989, -2.392, -15.116], [-6.035, 1.082, -15.117], [-2.001, 1.129, -15.105], [-4.0, -0.06, -14.535], [-6.023, -3.536, -14.535], [-2.002, 3.421, -14.345], [-5.861, -1.284, -13.06], [-4.16, 2.192, -13.059], [-2.001, -1.08, -13.033], [-2.002, 3.37, -11.884], [-6.013, -3.508, -11.251], [-2.004, 1.132, -11.505], [-4.014, -0.032, -11.248], [-3.956, -2.359, -11.396], [-0.05, 4.592, -11.391], [-0.193, 2.402, -9.754], [-3.81, 2.406, -9.754], [-2.006, 5.013, -9.871], [-0.14, -0.108, -8.512], [-3.871, -0.103, -8.508], [-2.005, 1.404, -7.776], [-3.912, -2.489, -7.797], [-6.119, 0.986, -7.795], [-2.007, 1.158, -5.325], [-4.013, -2.317, -5.325], [0.0, 4.634, -5.325], [0.0, 2.317, -4.506], [-2.007, 5.793, -4.506], [-4.013, 2.317, -4.506], [0.0, 2.317, -2.048], [-2.007, -1.158, -2.048], [-4.013, 2.317, -2.048], [-4.013, 0.0, -1.229], [0.0, 6.951, -1.229], [-2.007, 3.476, -1.229], [-4.013, 0.0, 1.229], [0.0, 0.0, 1.229], [-2.007, 3.476, 1.229], [-2.007, 1.158, 2.048], [-4.013, 4.634, 2.048], [0.0, 4.634, 2.048], [-2.007, 1.158, 4.506], [-4.013, -2.317, 4.506], [0.0, 4.634, 4.506], [0.0, 2.317, 5.325], [-2.007, 5.793, 5.325], [-4.013, 2.317, 5.325], [-4.011, 2.309, 7.785], [-0.013, 2.313, 7.786], [-2.011, -1.149, 7.787], [-6.018, 3.472, 8.606], [-2.014, 3.483, 8.605], [-4.026, -0.006, 8.608], [-3.884, 0.076, 11.066], [-0.142, 0.077, 11.065], [-2.012, 3.317, 11.063], [-4.019, 4.631, 11.87], [-6.028, 1.157, 11.871], [-2.013, 1.158, 11.881], [-2.014, -1.018, 13.194], [-3.897, 2.24, 13.19], [-0.128, 2.241, 13.187], [-4.021, 4.631, 14.397], [-6.026, 1.156, 14.397], [-2.014, 1.156, 14.578], [-6.007, 3.456, 15.24], [-4.04, -0.018, 15.238], [-2.015, 3.5, 15.225], [-2.013, 5.796, 15.819], [-4.018, 2.31, 15.796], [-0.009, 2.31, 15.79], [-2.013, 1.171, 17.13], [-6.031, 1.147, 17.082], [-4.016, 4.625, 17.082], [-4.025, -0.006, 18.333], [-2.015, 3.479, 18.379], [-0.005, 6.944, 18.331], [-6.026, -1.166, 19.03], [-4.024, 2.311, 19.028], [-2.015, 5.795, 19.023], [-2.014, 1.161, 19.701], [-6.031, 1.154, 19.679], [-4.018, 4.63, 19.679], [-4.022, -0.005, 20.939], [-2.015, 3.48, 20.984], [-6.026, 3.47, 20.938], [-0.008, 2.312, 22.282], [-4.025, 2.311, 22.287], [-2.016, 5.795, 22.3]]}, "structure_relaxed_in_r2scan": {"lattice_angstrom": [[0.0, 6.951, 0.0], [-6.02, -3.476, 0.0], [-0.022, 0.066, 38.062]], "species": ["Ga", "Ga", "Ga", "Ni", "Ni", "Ni", "Sc", "Sc", "Sc", "Ge", "Ge", "Ni", "Ge", "Ni", "Ni", "Sc", "Sc", "Ge", "Ge", "Ge", "Ge", "Ge", "Ge", "Ge", "Ge", "Ge", "Ge", "Ge", "Ge", "Ge", "Ge", "Ge", "Ge", "Ge", "Ge", "Ge", "Ge", "Ge", "Ge", "Ge", "Ge", "Ge", "Ge", "Ge", "Ge", "Ge", "Ge", "Ge", "Ge", "Ge", "Ge", "Ge", "Ge", "Ge", "Ge", "Ge", "Ge", "Ge", "Ni", "Sc", "Sc", "Sc", "Ni", "Ni", "Ni", "Ga", "Ga", "Ga", "Ni", "Ni", "Ni", "Sc", "Sc", "Sc", "Ni", "Ni", "Ni", "Ga", "Ga", "Ga", "Ni", "Ni", "Ni", "Sc", "Sc", "Sc", "Ni", "Ni", "Ni"], "cartesian_positions_angstrom": [[-3.969, -2.412, -15.071], [-6.014, 1.067, -15.088], [-1.984, 1.112, -15.098], [-3.99, -0.081, -14.516], [-5.995, -3.554, -14.509], [-1.976, 3.398, -14.28], [-5.857, -1.296, -13.048], [-4.128, 2.16, -13.037], [-2.009, -1.081, -13.024], [-1.989, 3.33, -11.792], [-5.994, -3.53, -11.281], [-2.012, 1.093, -11.441], [-4.014, -0.052, -11.219], [-3.957, -2.372, -11.436], [-0.06, 4.583, -11.457], [-0.185, 2.386, -9.735], [-3.89, 2.386, -9.752], [-2.019, 5.21, -9.965], [-0.19, -0.11, -8.509], [-3.921, -0.052, -8.409], [-2.012, 1.45, -7.767], [-3.909, -2.455, -7.827], [-6.162, 0.983, -7.781], [-2.007, 1.158, -5.325], [-4.013, -2.317, -5.325], [0.0, 4.634, -5.325], [0.0, 2.317, -4.506], [-2.007, 5.793, -4.506], [-4.013, 2.317, -4.506], [0.0, 2.317, -2.048], [-2.007, -1.158, -2.048], [-4.013, 2.317, -2.048], [-4.013, 0.0, -1.229], [0.0, 6.951, -1.229], [-2.007, 3.476, -1.229], [-4.013, 0.0, 1.229], [0.0, 0.0, 1.229], [-2.007, 3.476, 1.229], [-2.007, 1.158, 2.048], [-4.013, 4.634, 2.048], [0.0, 4.634, 2.048], [-2.007, 1.158, 4.506], [-4.013, -2.317, 4.506], [0.0, 4.634, 4.506], [0.0, 2.317, 5.325], [-2.007, 5.793, 5.325], [-4.013, 2.317, 5.325], [-4.017, 2.316, 7.78], [-0.02, 2.314, 7.78], [-2.017, -1.146, 7.78], [-6.014, 3.468, 8.588], [-2.011, 3.487, 8.583], [-4.028, -0.008, 8.582], [-3.882, 0.087, 11.03], [-0.143, 0.078, 11.04], [-2.021, 3.313, 11.031], [-4.011, 4.63, 11.82], [-6.019, 1.152, 11.819], [-2.01, 1.156, 11.845], [-2.005, -1.029, 13.127], [-3.903, 2.247, 13.112], [-0.114, 2.245, 13.128], [-4.021, 4.634, 14.388], [-6.028, 1.158, 14.39], [-2.021, 1.16, 14.57], [-6.019, 3.469, 15.214], [-4.037, -0.012, 15.212], [-2.013, 3.494, 15.191], [-2.018, 5.796, 15.707], [-4.025, 2.315, 15.669], [-0.008, 2.316, 15.706], [-2.024, 1.18, 17.122], [-6.031, 1.153, 17.072], [-4.009, 4.615, 17.071], [-4.014, -0.005, 18.46], [-2.008, 3.47, 18.521], [-0.002, 6.945, 18.456], [-6.017, -1.169, 19.064], [-4.014, 2.306, 19.078], [-2.006, 5.792, 19.056], [-2.003, 1.153, 19.715], [-6.018, 1.149, 19.656], [-4.01, 4.625, 19.653], [-4.01, -0.021, 21.035], [-2.007, 3.487, 21.09], [-6.013, 3.456, 21.039], [0.007, 2.299, 22.413], [-4.01, 2.304, 22.405], [-2.001, 5.783, 22.445]]}}], "notes_on_the_results": {"notes": ["at electron barriers under 0.28 eV the Fermi level is inside r²SCAN's own conduction band, whose electrons may hold the barrier up", "in all of its cells the two crystals have mixed, so the interface isn't abrupt: the barrier there is that of the mixed layer found, and not of the contact's own crystal and face, and the interface energy includes the heat of that reaction, as far as this thin cell and short search let it go", "the search could add or remove atoms at the chemical potentials given, as if from a reservoir, and the interface energy includes what that gained; had the two crystals been their only source, with pure elements left over, the same cells would give 0.33 J/m², or less if those elements reacted in turn"]}, "run_times": ["structure search with the learned potential PET-MAD, 3 runs (89 to 197 atoms): 538 to 1,697 s each on 16 vCPUs (AMD EPYC).", "r²SCAN relaxation in our DFT code, 2 runs (89 to 95 atoms): 65 to 128 s each on 16 vCPUs (AMD EPYC, Intel Xeon).", "r²SCAN single point in our DFT code (95 atoms): 552 s on 16 vCPUs (AMD EPYC).", "r²SCAN single point in our DFT code (89 atoms): 129 s on 16 vCPUs (Intel Xeon)."]}